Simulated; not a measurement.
{"material": "amorphous SiO₂/largely crystalline HfO₂ with an oxide layer of 75% Ga and 25% Nd", "family": "dipole layers between amorphous silica and largely crystalline hafnia", "design": {"dopant": "Ga", "codopant": "Nd", "share": 25}, "added_cations_1e14_per_cm2": {"Ga": 5.44, "Nd": 1.81}, "method": "Learned potentials made this structure. NEP89 quenched the two films, and PET-MAD relaxed them, and then, with every mass set to 25 u, melted the middle of the stack at 5000 K, held it at 3200 K for 4.5 ps, cooled it to 1400 K in 9 ps and then to 100 K, and relaxed it. r²SCAN in our DFT code at 500 eV (PAW, Γ point, dipole correction) then relaxed it for up to 12 steps, towards 0.12 eV/Å. Atoms tagged 0 stayed where the potentials put them, and those tagged 2 moved as one body. The undoped stacks' and crystalline oxides' values were calculated beforehand in our DFT code, with the same PAW files. A threshold shift is the vacuum step of a blank, which is the same stack with a layer of HfO₂, less this stack's. The learned potential is poor for open 4f shells, so it melted La in place of Nd, and only the DFT relaxation tells the two apart. There Nd is trivalent, with its 4f electrons held in the core, so their levels are left out of the gap.", "check_against_measurements": "This method missed its check: for six elements, differences between mean shifts were 0.32 V off, where 0.25 was allowed and predicting no change gives 0.44. That supports a large change's direction, and not its size. The other quantities are unchecked. No measured shift was compared for Ga. No measured shift was compared for Nd.", "limits": "There is no silicon channel, gate metal or fixed charge, and the layer was put at the interface by hand. The potentials have no explicit long-range electrostatics. PET-MAD's energies favour large dipoles more than r²SCAN's do, so it probably exaggerates differences between layers. The slab's free faces can set its gap. The melt's height is fixed by an assumed volume for each oxide, which the added thickness mostly repeats.", "note": "This is one small glass. Its step scatters from glass to glass by 0.6 to 1.2 V, depending on the layer, so only the mean of many is a prediction. A state's shares are as our DFT code divides it among the atoms, and another division would give other shares.", "caution": "Some of these results are doubtful; see the notes after them.", "zero_of_the_shifts": "The blank only adds HfO₂ to HfO₂, which should shift nothing, yet its vacuum step lies 0.26 ± 0.05 V from that of the stack with no layer, for an unknown cause. So the zero of these shifts is unsure by about that much, and those from the blank were mostly more negative than the measured ones. This layer's mean shift is negative from the blank and positive from the stack with no layer, so the calculation doesn't show which way it moves a threshold.", "threshold_shift_of_all_cells_V": {"mean": -0.177, "standard_error": 0.075, "cells": 128, "mean_from_the_stack_with_no_layer": 0.088}, "r2SCAN": {"vacuum_step_hafnia_less_silica_eV": -1.033, "slab_gap_eV": 3.647, "highest_filled_state_shares": {"Si": 0.0, "O": 0.96, "Hf": 0.04, "Nd": 0.0, "Ga": 0.0}, "lowest_empty_state_shares": {"Si": 0.03, "O": 0.57, "Hf": 0.11, "Nd": 0.03, "Ga": 0.26}, "threshold_shift_V": -0.833, "largest_force_left_eV_per_angstrom": 0.067, "dopants": {"Ga": {"effective_coordination_number": 4.27, "oxygen_bond_angstrom": 1.879, "share_of_its_oxygens_on_Si": 0.3, "share_of_its_oxygens_on_Hf": 0.74}, "Nd": {"effective_coordination_number": 7.18, "oxygen_bond_angstrom": 2.433, "share_of_its_oxygens_on_Si": 0.46, "share_of_its_oxygens_on_Hf": 0.85}}, "Si_O_Si_bridges": 41, "oxygens_on_one_Si": 14, "O_O_bonds": 0}, "structure_from_the_learned_potentials": {"cell_angstrom": [10.5, 10.5, 29.0], "elements": "Si O O O O Si O Si O O O O O O O O Si O O O O Si Si O Si Si Si Si O O O O O O O O O Si O O O Si Si O O O Si O Si Si Si Si O O Si O O O O O O O Si Si O O Si Si O Si O O O O O O O Hf O O O O O O Hf Hf Hf Hf Hf Hf Hf O O Hf Hf Hf Hf Hf Hf Hf Hf Hf Hf O O O O O Hf O O O Hf O O Hf O O O O O O O O O O O O O Hf O O Hf O O O O O Hf O O O O O O Nd Ga Ga O O Ga Nd O O Ga Ga Ga O O O O O O O", "tags": "00000110011001011111111110001000100000011011111001110100100101001111111022111212111212111222212111111221221221112122111222122212221122221112211211111111111111111111", "positions_angstrom": [[9.438, 1.567, 7.415], [3.667, 6.087, 7.574], [10.252, 8.343, 5.794], [7.912, 2.169, 7.568], [0.241, 3.894, 8.696], [5.538, 0.293, 17.164], [6.581, 2.141, 11.687], [0.986, 3.529, 7.323], [6.335, 0.138, 7.329], [6.743, 5.148, 11.294], [5.05, 0.068, 11.13], [3.45, 8.221, 9.098], [4.907, 9.695, 5.437], [1.447, 2.133, 10.55], [9.073, 8.654, 8.294], [0.86, 5.505, 13.233], [1.834, 5.383, 11.962], [7.622, 10.458, 10.571], [1.045, 5.531, 10.56], [5.032, 0.727, 13.755], [3.669, 9.095, 12.811], [6.184, 6.551, 10.704], [8.123, 4.832, 12.106], [7.89, 7.966, 15.002], [10.228, 4.994, 9.788], [6.342, 1.71, 7.684], [2.511, 9.424, 8.507], [1.383, 8.343, 5.998], [10.171, 0.325, 11.226], [2.467, 2.821, 7.445], [5.47, 8.047, 7.378], [5.261, 2.635, 6.868], [7.877, 3.808, 13.375], [9.355, 0.16, 6.634], [1.267, 4.969, 6.648], [10.402, 2.577, 6.559], [9.43, 6.233, 9.034], [3.481, 10.419, 5.849], [10.253, 1.352, 8.809], [1.731, 10.217, 9.656], [5.138, 6.27, 9.527], [2.72, 5.62, 6.328], [4.182, 0.112, 12.48], [8.914, 5.524, 15.375], [5.968, 1.707, 9.259], [5.464, 7.389, 11.9], [1.921, 2.395, 12.06], [7.583, 8.795, 6.049], [6.082, 9.27, 6.514], [6.336, 0.964, 10.641], [4.036, 7.495, 12.667], [8.827, 7.67, 9.539], [2.229, 6.995, 5.564], [8.688, 1.974, 17.188], [9.071, 9.065, 6.705], [2.196, 9.582, 5.279], [6.322, 10.088, 15.92], [1.453, 8.596, 7.604], [3.56, 4.339, 5.661], [7.286, 7.435, 9.94], [3.37, 10.364, 7.49], [9.367, 8.439, 10.875], [4.518, 7.212, 8.387], [3.714, 2.834, 6.348], [8.457, 9.93, 13.047], [8.472, 9.544, 17.355], [8.873, 9.89, 11.466], [7.881, 6.428, 14.393], [7.53, 1.702, 14.777], [0.625, 0.845, 10.04], [2.558, 3.9, 12.097], [3.457, 1.497, 5.418], [0.39, 9.822, 21.694], [3.894, 2.048, 21.903], [4.272, 5.655, 19.164], [6.423, 0.725, 18.46], [5.71, 8.839, 20.033], [7.393, 0.576, 23.283], [5.788, 3.456, 19.713], [7.389, 9.822, 21.696], [2.71, 5.006, 15.424], [4.604, 9.553, 17.65], [2.122, 3.314, 20.143], [5.641, 6.983, 23.714], [7.672, 2.433, 18.932], [3.892, 0.574, 23.282], [10.02, 0.42, 17.69], [7.585, 9.576, 19.493], [2.841, 5.504, 17.54], [2.141, 8.413, 22.179], [9.142, 3.166, 22.199], [9.14, 4.54, 23.668], [2.143, 1.726, 23.718], [0.721, 5.327, 15.187], [5.642, 8.413, 22.179], [0.47, 7.303, 19.756], [2.552, 1.682, 17.674], [8.165, 10.151, 14.995], [8.344, 3.375, 15.671], [6.017, 5.278, 18.333], [3.833, 9.494, 19.594], [7.391, 5.832, 23.293], [3.891, 5.833, 23.293], [0.849, 4.829, 17.247], [9.141, 6.982, 23.714], [5.64, 9.787, 23.646], [6.435, 5.82, 14.722], [2.139, 4.54, 23.668], [5.642, 3.165, 22.2], [6.756, 7.051, 17.965], [8.434, 6.265, 12.879], [8.809, 0.676, 19.425], [0.391, 5.832, 23.292], [1.733, 5.817, 19.338], [3.889, 4.573, 21.714], [0.392, 0.576, 23.282], [3.052, 7.518, 17.1], [4.875, 5.458, 16.694], [3.362, 0.827, 19.233], [0.39, 4.574, 21.712], [5.641, 4.541, 23.667], [7.392, 4.574, 21.713], [2.217, 8.44, 20.065], [0.392, 2.051, 21.903], [9.144, 9.785, 23.647], [2.14, 6.982, 23.712], [1.538, 10.336, 17.13], [3.892, 7.296, 21.897], [0.39, 7.296, 21.895], [9.142, 8.412, 22.179], [9.701, 5.859, 19.125], [4.591, 1.48, 16.615], [2.143, 3.165, 22.199], [9.142, 1.725, 23.721], [7.391, 7.296, 21.896], [7.393, 2.05, 21.904], [0.585, 7.299, 15.7], [0.271, 8.433, 18.14], [0.423, 4.137, 19.218], [5.644, 1.725, 23.721], [2.142, 9.787, 23.647], [7.361, 3.993, 17.456], [9.032, 8.338, 20.04], [3.887, 9.821, 21.694], [4.999, 3.369, 14.277], [5.308, 7.848, 16.118], [1.546, 8.493, 16.78], [6.488, 2.462, 13.411], [9.239, 4.424, 10.99], [2.328, 1.853, 15.478], [4.566, 5.127, 14.821], [9.008, 7.139, 17.25], [9.14, 3.302, 19.933], [3.008, 1.234, 12.444], [3.848, 3.942, 19.82], [4.045, 1.871, 14.858], [0.612, 1.77, 14.784], [0.653, 2.126, 18.176], [2.937, 6.578, 11.931], [0.697, 2.182, 13.059], [3.328, 3.53, 17.944], [4.177, 6.914, 14.18], [10.263, 3.35, 15.302], [9.996, 0.413, 15.492]]}, "structure_after_r2SCAN": {"cell_angstrom": [10.5, 10.5, 29.0], "elements": "Si O O O O Si O Si O O O O O O O O Si O O O O Si Si O Si Si Si Si O O O O O O O O O Si O O O Si Si O O O Si O Si Si Si Si O O Si O O O O O O O Si Si O O Si Si O Si O O O O O O O Hf O O O O O O Hf Hf Hf Hf Hf Hf Hf O O Hf Hf Hf Hf Hf Hf Hf Hf Hf Hf O O O O O Hf O O O Hf O O Hf O O O O O O O O O O O O O Hf O O Hf O O O O O Hf O O O O O O Nd Ga Ga O O Ga Nd O O Ga Ga Ga O O O O O O O", "tags": "00000110011001011111111110001000100000011011111001110100100101001111111022111212111212111222212111111221221221112122111222122212221122221112211211111111111111111111", "positions_angstrom": [[9.438, 1.567, 7.415], [3.667, 6.087, 7.574], [10.252, 8.343, 5.794], [7.912, 2.169, 7.568], [0.241, 3.894, 8.696], [5.943, 0.384, 17.068], [6.831, 2.207, 11.646], [0.986, 3.529, 7.323], [6.335, 0.138, 7.329], [6.888, 5.28, 11.346], [5.326, 0.065, 11.153], [3.45, 8.221, 9.098], [4.907, 9.695, 5.437], [1.574, 2.208, 10.439], [9.073, 8.654, 8.294], [1.081, 5.545, 13.163], [1.999, 5.488, 11.85], [7.834, 10.546, 10.481], [1.143, 5.633, 10.475], [5.235, 0.829, 13.719], [3.779, 9.239, 12.78], [6.261, 6.624, 10.684], [8.305, 4.954, 12.097], [8.333, 8.086, 14.98], [10.307, 5.04, 9.766], [6.342, 1.71, 7.684], [2.511, 9.424, 8.507], [1.383, 8.343, 5.998], [10.33, 0.403, 11.253], [2.467, 2.821, 7.445], [5.47, 8.047, 7.378], [5.261, 2.635, 6.868], [8.114, 3.935, 13.373], [9.355, 0.16, 6.634], [1.267, 4.969, 6.648], [10.402, 2.577, 6.559], [9.43, 6.233, 9.034], [3.481, 10.419, 5.849], [10.253, 1.352, 8.809], [1.772, 10.253, 9.642], [5.211, 6.294, 9.514], [2.72, 5.62, 6.328], [4.391, 0.218, 12.443], [9.232, 5.648, 15.354], [6.018, 1.736, 9.266], [5.556, 7.53, 11.821], [2.171, 2.512, 11.902], [7.583, 8.795, 6.049], [6.082, 9.27, 6.514], [6.535, 1.022, 10.618], [4.162, 7.644, 12.632], [8.893, 7.694, 9.547], [2.229, 6.995, 5.564], [9.127, 2.096, 17.093], [9.071, 9.065, 6.705], [2.196, 9.582, 5.279], [6.704, 10.167, 15.815], [1.453, 8.596, 7.604], [3.56, 4.339, 5.661], [7.352, 7.523, 9.941], [3.37, 10.364, 7.49], [9.504, 8.487, 10.836], [4.518, 7.212, 8.387], [3.714, 2.834, 6.348], [8.624, 9.991, 12.992], [8.907, 9.672, 17.255], [9.036, 9.952, 11.419], [8.247, 6.568, 14.351], [7.876, 1.791, 14.716], [0.708, 0.921, 10.013], [2.774, 4.031, 11.878], [3.457, 1.497, 5.418], [0.893, 9.986, 21.576], [4.397, 2.212, 21.784], [4.737, 5.814, 19.044], [6.858, 0.843, 18.333], [6.202, 8.971, 19.927], [7.896, 0.74, 23.165], [6.258, 3.594, 19.635], [7.892, 9.986, 21.578], [3.088, 5.121, 15.299], [5.048, 9.62, 17.552], [2.612, 3.451, 20.007], [6.144, 7.147, 23.596], [8.111, 2.56, 18.842], [4.395, 0.738, 23.164], [10.479, 0.552, 17.584], [8.059, 9.706, 19.381], [3.272, 5.635, 17.425], [2.644, 8.577, 22.061], [9.645, 3.33, 22.08], [9.642, 4.704, 23.55], [2.645, 1.89, 23.6], [1.098, 5.418, 15.124], [6.144, 8.577, 22.06], [0.939, 7.453, 19.63], [2.99, 1.85, 17.627], [8.547, 10.26, 14.948], [8.709, 3.47, 15.589], [6.451, 5.424, 18.17], [4.314, 9.617, 19.493], [7.893, 5.997, 23.175], [4.394, 5.997, 23.174], [1.318, 4.884, 17.156], [9.643, 7.146, 23.596], [6.143, 9.951, 23.527], [6.736, 6.089, 14.583], [2.642, 4.704, 23.549], [6.145, 3.329, 22.081], [7.197, 7.178, 17.752], [8.74, 6.37, 12.821], [9.256, 0.818, 19.319], [0.894, 5.996, 23.174], [2.196, 5.961, 19.215], [4.392, 4.737, 21.595], [0.895, 0.74, 23.164], [3.488, 7.634, 16.94], [5.282, 5.608, 16.56], [3.843, 0.945, 19.125], [0.893, 4.738, 21.594], [6.144, 4.705, 23.549], [7.894, 4.739, 21.594], [2.696, 8.577, 19.942], [0.894, 2.215, 21.785], [9.647, 9.949, 23.528], [2.643, 7.146, 23.594], [2.003, 10.481, 17.002], [4.394, 7.46, 21.779], [0.893, 7.46, 21.777], [9.644, 8.576, 22.061], [10.174, 6.018, 18.951], [4.98, 1.565, 16.536], [2.646, 3.329, 22.08], [9.645, 1.889, 23.602], [7.894, 7.46, 21.778], [7.896, 2.215, 21.786], [0.961, 7.388, 15.655], [0.719, 8.604, 18.03], [0.873, 4.27, 19.117], [6.147, 1.889, 23.603], [2.645, 9.952, 23.529], [7.723, 4.063, 17.339], [9.506, 8.471, 19.919], [4.389, 9.985, 21.576], [5.351, 3.505, 14.223], [5.713, 7.954, 15.995], [1.984, 8.628, 16.662], [6.798, 2.536, 13.369], [9.372, 4.455, 10.985], [2.678, 2.068, 15.433], [4.925, 5.289, 14.7], [9.457, 7.332, 17.145], [9.596, 3.453, 19.809], [3.298, 1.388, 12.239], [4.339, 4.095, 19.707], [4.382, 2.04, 14.829], [0.99, 1.91, 14.704], [1.085, 2.245, 18.111], [3.061, 6.721, 11.895], [1.016, 2.295, 12.976], [3.849, 3.67, 17.824], [4.428, 7.081, 14.129], [10.62, 3.479, 15.214], [10.401, 0.535, 15.394]]}, "notes_on_the_results": {"known_limit": "Where our DFT code holds a lanthanide's 4f shell in the core, it uses pslibrary's PAW files with an added f projector. That projector was set by agreement with VASP, so a repeat in VASP isn't wholly independent. "}, "run_times": ["melt and quench of 2 cells with the learned potential PET-MAD, 64 runs (164 atoms): 2,640 to 5,559 s each on 4 vCPUs (AMD EPYC, Intel Xeon).", "r²SCAN relaxation in our DFT code, 128 runs (164 atoms): 117 to 1,167 s each on 16 vCPUs (AMD EPYC, Intel Xeon).", "HSE06 single point in our DFT code, 4 runs (164 atoms): 481 to 775 s each on 16 vCPUs (AMD EPYC, Intel Xeon)."]}